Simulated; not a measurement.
{"material": "HfGa2", "space_group": "I4_1/amd (141)", "method": "Plane-wave PAW DFT in our DFT code, on a perfect, fully ordered crystal, which may really be disordered, or stable only at another pressure or temperature. The main method, r²SCAN, relaxed it at 0 K within its space group, and searched its primitive cell for a lower electronic or magnetic state. Its Fermi surface is in r²SCAN, PBEsol, LAK (the meta-GGA of Lebeda, Aschebrock and Kümmel), HSE06 and r²SCAN with spin–orbit coupling, all from that structure and any moments, with no further search. Spin–orbit coupling is left out unless it's named. The interpolated bands were cut into sheets at a row of energies, for a thermal mean at 295 K, and Chambers's formula was summed over the electrons' semiclassical orbits on them, without magnetic breakdown. Except in any section on phonons, the scattering isn't calculated. Every state is assumed to have either the same mean free path λ or the same relaxation time, whose size then cancels from the weak-field Hall coefficient. In r²SCAN, PBEsol, LAK, HSE06 and r²SCAN with spin–orbit coupling the sheets are the program's coarser ones, since the run with the usual ones failed. The Hall tensors for assumed scattering in r²SCAN, PBEsol, LAK, HSE06 and r²SCAN with spin–orbit coupling, at 295 K, and any bands' parts of them, come instead from further runs, in which our own code summed the weak-field limit of Chambers's formula over the sheets' triangles, with no orbits. Those sheets were cut at the usual accuracy. In LAK that sum took a denser row of energies, since its terms change sharply with energy.", "definitions": "The Hall tensor R is that of E = (R B) × J, and is negative for electrons. Its mean is a third of its trace. The Hall density is 1/|eR|, from that mean, and counts the carriers only for a single round pocket. ρλ is the resistivity times an equal path, and its mean is that of the mean conductivity. The Hall mobility is the size of the mean R over the mean resistivity, so in an anisotropic metal it mixes directions. It's left out where the anisotropy is extreme, or puts it above the mobility for every choice of axes. The ballistic conductance is per area of the named plane. x lies along a, y in the plane of a and b, and z at right angles to both.", "tests": "Our tests, as shares of a Hall tensor's largest component (or of 0.5e-10 m³/C, if that is more), for assumed scattering: in the main method, finer meshes and sheets moved about 4,000 metals' tensors at 0 K by a median 0.3%, about one in 100 by over 10%, and the worst by 56%. Our own sum over the triangles stands in for the orbits where the usual sheets failed, where ρλ differs over tenfold between directions, or where the tensors at 0 and 295 K lie very far apart. In PBEsol, VASP with BoltzTraP2 repeated 131 cells of up to 8 atoms within a median 2.5% for equal paths and 5% for equal times, though a tenth were over about 20% off, and the worst 73%. The finer settings moved the mean transverse magnetoresistance at 100 T nm by a median 0.3% of itself and up to 20%, where it's over 0.001%. HSE06's k-mesh is twice as coarse as the others', and neither it nor the phonons' meshes were tested.", "lab_check": "Our Hall coefficients missed their lab check, which was fixed beforehand for equal paths. In 15 nonmagnetic compounds at room temperature, two of them silicides and none an aluminide, the main method's differed from the measured ones by a median 59%, with one sign wrong, and 5 of 14 elements' signs were wrong too. For equal times the compounds' differed by 57%, with no sign wrong. With the phonons' own scattering they differed by 39%, with no sign wrong, in the 14 that gave a value. Most of the measurements are of films or were read off figures, and three doubtful ones were left out. Other studies of three of our worst misses, which we looked for only afterwards, differ from those used by up to tenfold and lie nearer to ours, so these figures may overstate our errors up to twofold.", "series": ["The Ga–Hf system: Hall coefficients"], "doubts": ["Some of these results are doubtful; see the notes after them."], "with_the_phonons'_scattering": "Its phonons weren't calculated, so its stability is unchecked too.", "Hall_coefficient_at_295_K_for_assumed_scattering_1e-10_m3_C": {"r²SCAN": {"equal_mean_free_paths": {"field along a": 0.617, "field along c": 1.94, "mean": 1.06}, "equal_relaxation_times": {"field along a": 1.49, "field along c": -0.111, "mean": 0.954}}, "PBEsol": {"equal_mean_free_paths": {"field along a": 0.093, "field along c": 2.48, "mean": 0.888}, "equal_relaxation_times": {"field along a": 1.23, "field along c": 0.503, "mean": 0.986}}, "LAK": {"equal_mean_free_paths": {"field along a": 0.391, "field along c": -0.227, "mean": 0.185}, "equal_relaxation_times": {"field along a": 1.27, "field along c": -1.39, "mean": 0.382}}, "HSE06": {"equal_mean_free_paths": {"field along a": 0.373, "field along c": -0.919, "mean": -0.058}, "equal_relaxation_times": {"field along a": 1.11, "field along c": -1.75, "mean": 0.157}}, "r²SCAN with spin–orbit coupling": {"equal_mean_free_paths": {"field along a": 0.415, "field along c": -0.455, "mean": 0.125}, "equal_relaxation_times": {"field along a": 1.01, "field along c": -2.45, "mean": -0.143}}}, "its_mean_for_equal_paths": {"sign": "The methods disagree on its sign.", "range_across_methods_1e-10_m3_C": 1.12, "as_percent_of_their_mean_size": 240.0, "equal_times_give_the_opposite_sign_in": ["HSE06", "r²SCAN with spin–orbit coupling"]}, "from_that_mean": {"r²SCAN": {"sign": "as of holes", "Hall_density_1e22_per_cm3": 5.91, "Hall_density_per_atom": 1.02, "Hall_mobility_for_each_nm_of_path_cm2_V_s": 0.586}, "PBEsol": {"sign": "as of holes", "Hall_density_1e22_per_cm3": 7.03, "Hall_density_per_atom": 1.21, "Hall_mobility_for_each_nm_of_path_cm2_V_s": 0.5}, "LAK": {"sign": "as of holes", "Hall_density_1e22_per_cm3": 33.8, "Hall_density_per_atom": 5.81, "Hall_mobility_for_each_nm_of_path_cm2_V_s": 0.0988}}, "by_band_in_r²SCAN_for_equal_paths": {"about": "The bands near the Fermi level, upwards in energy, but for those with next to no part. Two that a screw axis sticks together on a face of the zone count as one.", "bands": [{"percent_of_the_conductivity": 7.8, "part_of_the_mean_Hall_coefficient_1e-10_m3_C": 3.06}, {"percent_of_the_conductivity": 59.6, "part_of_the_mean_Hall_coefficient_1e-10_m3_C": -0.549}, {"percent_of_the_conductivity": 22.3, "part_of_the_mean_Hall_coefficient_1e-10_m3_C": -0.973}, {"percent_of_the_conductivity": 10.3, "part_of_the_mean_Hall_coefficient_1e-10_m3_C": -0.481}]}, "magnetoresistance": {"about": "The rise of the resistivity in a field, in % and to no finer than 0.001, for equal paths. It depends only on the field times the path. A mean is over fields and currents along x, y and z. These values have no lab check.", "transverse_mean": {"r²SCAN": {"100 T nm": 3.2, "1000 T nm": 58.0}, "PBEsol": {"100 T nm": 3.3, "1000 T nm": 61.0}, "LAK": {"100 T nm": 3.1, "1000 T nm": 57.0}, "HSE06": {"100 T nm": 2.9, "1000 T nm": 55.0}, "r²SCAN with spin–orbit coupling": {"100 T nm": 2.5, "1000 T nm": 55.0}}, "longitudinal_mean": {"r²SCAN": {"100 T nm": 1.4, "1000 T nm": 25.0}, "PBEsol": {"100 T nm": 1.3, "1000 T nm": 23.0}, "LAK": {"100 T nm": 1.5, "1000 T nm": 25.0}, "HSE06": {"100 T nm": 1.4, "1000 T nm": 26.0}, "r²SCAN with spin–orbit coupling": {"100 T nm": 1.1, "1000 T nm": 23.0}}, "in_r²SCAN_at_100_T_nm": {"field along x": {"current along x": 1.3, "current along y": 1.4, "current along z": 3.8}, "field along y": {"current along x": 1.4, "current along y": 1.3, "current along z": 3.8}, "field along z": {"current along x": 4.2, "current along y": 4.2, "current along z": 1.6}}}, "Fermi_surface": {"r²SCAN": {"rho_lambda_1e-16_ohm_m2": {"along a": 15.3, "along c": 28.3, "mean": 18.0}, "mean_speed_1e5_m_s": 6.55, "ballistic_conductance_1e15_S_m2": {"(001)": 0.319, "(100)": 0.458, "(110)": 0.467, "(101)": 0.454, "(111)": 0.466}}, "PBEsol": {"rho_lambda_1e-16_ohm_m2": {"along a": 15.4, "along c": 25.7, "mean": 17.8}, "mean_speed_1e5_m_s": 6.09, "ballistic_conductance_1e15_S_m2": {"(001)": 0.342, "(100)": 0.46, "(110)": 0.468, "(101)": 0.456, "(111)": 0.467}}, "LAK": {"rho_lambda_1e-16_ohm_m2": {"along a": 15.6, "along c": 31.2, "mean": 18.7}, "mean_speed_1e5_m_s": 6.82, "ballistic_conductance_1e15_S_m2": {"(001)": 0.292, "(100)": 0.444, "(110)": 0.455, "(101)": 0.44, "(111)": 0.453}}, "HSE06": {"rho_lambda_1e-16_ohm_m2": {"along a": 15.6, "along c": 30.5, "mean": 18.6}, "mean_speed_1e5_m_s": 7.4, "ballistic_conductance_1e15_S_m2": {"(001)": 0.298, "(100)": 0.444, "(110)": 0.456, "(101)": 0.44, "(111)": 0.455}}, "r²SCAN with spin–orbit coupling": {"rho_lambda_1e-16_ohm_m2": {"along a": 16.1, "along c": 29.5, "mean": 19.0}, "mean_speed_1e5_m_s": 6.3, "ballistic_conductance_1e15_S_m2": {"(001)": 0.305, "(100)": 0.432, "(110)": 0.444, "(101)": 0.429, "(111)": 0.443}}}, "at_0_K": {"Hall_coefficient_1e-10_m3_C": {"r²SCAN": {"equal_mean_free_paths": {"field along a": 1.06, "field along c": 3.97, "mean": 2.03}, "equal_relaxation_times": {"field along a": 1.62, "field along c": 0.95, "mean": 1.4}}}, "largest_change_of_a_component_with_finer_meshes_and_sheets_in_r²SCAN": {"equal_mean_free_paths": {"1e-10_m3_C": 0.005, "percent_of_the_largest_component": 0.1}, "equal_relaxation_times": {"1e-10_m3_C": 0.009, "percent_of_the_largest_component": 0.5}}}, "copper_calculated_likewise": {"Hall_coefficient_at_295_K_1e-10_m3_C": {"with_the_phonons'_scattering": {"r²SCAN": -0.399, "PBEsol": -0.389, "RPBE": -0.477}, "equal_mean_free_paths": {"r²SCAN": -0.357, "PBEsol": -0.358, "LAK": -0.35, "HSE06": -0.375}, "equal_relaxation_times": {"r²SCAN": -0.452, "PBEsol": -0.453, "LAK": -0.444, "HSE06": -0.472}}, "transverse_magnetoresistance_at_100_T_nm_percent": {"r²SCAN": 0.027, "PBEsol": 0.027, "LAK": 0.027, "HSE06": 0.028}}, "structure_in_r²SCAN": {"conventional_cell": {"lengths_A": [4.03, 4.03, 25.3918], "angles_deg": [90.0, 90.0, 90.0]}, "primitive_vectors_A": [[-2.015, 2.015, 12.6959], [2.015, -2.015, 12.6959], [2.015, 2.015, -12.6959]], "fractional_sites": [["Hf", 0.4247, 0.4247, 0.0], ["Hf", 0.1747, 0.6747, 0.5], ["Hf", 0.3253, 0.8253, 0.5], ["Hf", 0.5753, 0.5753, 0.0], ["Ga", 0.2493, 0.2493, 0.0], ["Ga", 0.9993, 0.4993, 0.5], ["Ga", 0.5007, 0.0007, 0.5], ["Ga", 0.7507, 0.7507, 0.0], ["Ga", 0.9115, 0.9115, 0.0], ["Ga", 0.6615, 0.1615, 0.5], ["Ga", 0.8385, 0.3385, 0.5], ["Ga", 0.0885, 0.0885, 0.0]]}, "notes_on_the_results": {"doubts": ["In HSE06 the program warned of a possible lower state, with a gap or unpaired spins, though true metals can get that warning too. None was searched for.", "For a field along at least one axis, the Hall coefficient's sign depends on the scattering.", "In r²SCAN its bands' parts of the mean Hall coefficient for equal paths nearly cancel, so unequal scattering could change even its sign.", "In HSE06 and r²SCAN with spin–orbit coupling the Hall tensor's terms change sharply with energy, which our row of energies may not resolve, so at 295 K it may be 10% off or more."]}, "run_times": ["relaxation of the crystal in our DFT code, with no result as it ran out of memory: 150 s on 32 vCPUs (AMD EPYC).", "r²SCAN relaxation of the crystal, with a search for lower electronic states, in our DFT code (12 atoms): 159 s on one H100.", "r²SCAN Fermi sheets at 295 K, with their orbits in a magnetic field, in our DFT code, in which at least one calculation stopped for want of memory: 1,530 s on 16 vCPUs (Intel Xeon).", "r²SCAN Fermi sheets at 295 K, with their orbits in a magnetic field, in our DFT code (12 atoms): 309 s on 16 vCPUs (Intel Xeon).", "r²SCAN Fermi sheets at 0 K, with their orbits in a magnetic field, in our DFT code, 2 runs (12 atoms): 235 to 576 s each on 16 vCPUs (Intel Xeon).", "PBEsol Fermi sheets at 295 K, with their orbits in a magnetic field, in our DFT code, in which at least one calculation stopped for want of memory: 249 s on 16 vCPUs (AMD EPYC).", "PBEsol Fermi sheets at 295 K, with their orbits in a magnetic field, in our DFT code (12 atoms): 228 s on 16 vCPUs (Intel Xeon).", "LAK Fermi sheets at 295 K, with their orbits in a magnetic field, in our DFT code, in which at least one calculation stopped for want of memory: 480 s on 16 vCPUs (Intel Xeon).", "LAK Fermi sheets at 295 K, with their orbits in a magnetic field, in our DFT code (12 atoms): 458 s on 16 vCPUs (Intel Xeon).", "HSE06 Fermi sheets at 295 K, with their orbits in a magnetic field, in our DFT code, in which at least one calculation stopped for want of memory: 494 s on 16 vCPUs (AMD EPYC).", "HSE06 Fermi sheets at 295 K, with their orbits in a magnetic field, in our DFT code (12 atoms): 627 s on 16 vCPUs (Intel Xeon).", "r²SCAN with spin–orbit coupling Fermi sheets at 295 K, with their orbits in a magnetic field, in our DFT code, in which at least one calculation stopped for want of memory, 2 runs: 361 to 631 s each on 16 vCPUs (AMD EPYC, Intel Xeon).", "r²SCAN with spin–orbit coupling Fermi sheets at 295 K, with their orbits in a magnetic field, in our DFT code (12 atoms): 303 s on 32 vCPUs (AMD EPYC).", "r²SCAN Fermi sheets at 295 K, for the sum over their triangles, in our DFT code (12 atoms): 2,443 s on 16 vCPUs (Intel Xeon).", "PBEsol Fermi sheets at 295 K, for the sum over their triangles, in our DFT code (12 atoms): 681 s on 16 vCPUs (AMD EPYC 9755).", "LAK Fermi sheets at 295 K, for the sum over their triangles, in our DFT code, 2 runs (12 atoms): 1,756 to 4,320 s each on 16 vCPUs (AMD EPYC, Intel Xeon).", "HSE06 Fermi sheets at 295 K, for the sum over their triangles, in our DFT code (12 atoms): 5,503 s on 16 vCPUs (Intel Xeon).", "r²SCAN with spin–orbit coupling Fermi sheets at 295 K, for the sum over their triangles, in our DFT code, in which at least one calculation stopped for want of memory: 332 s on 16 vCPUs (AMD EPYC).", "r²SCAN with spin–orbit coupling Fermi sheets at 295 K, for the sum over their triangles, in our DFT code, in which at least one calculation stopped for want of memory (12 atoms): 2,654 s on 32 vCPUs (Intel Xeon).", "r²SCAN with spin–orbit coupling Fermi sheets at 295 K, for the sum over their triangles, in our DFT code (12 atoms): 2,681 s on 32 vCPUs (AMD EPYC)."]}